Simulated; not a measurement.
{"formula": "Ag5GaBr8", "space_group": "I-4m2", "property": "band gap", "method": {"name": "HSE06, without phonons or spin–orbit coupling, but for the values that name the coupling", "program": "dft", "known_error": "In our tests on 80 compounds of Cu or Ag, HSE06 missed the measured gap by 0.35 eV on average, and was usually too narrow."}, "notes": ["HSE06's band edges were sought on its k-mesh, at points where the ground state's bands lie at or near their edges, and where its own levels pointed to a narrower gap. So a place that symmetry doesn't fix is usually taken from those bands, and is only rough.", "Coordinates of k are in the reciprocal axes of the conventional cell."], "values": {"band_gap_eV": 2.82, "gap_type": "indirect", "valence_top_at": "near k = (0.33, 0.33, 0)", "conduction_bottom_at": "Γ", "least_direct_gap_eV": 2.98, "least_direct_gap_at": "Γ", "band_gap_with_spin_orbit_eV": 2.79}, "structure": {"cell": {"a": 8.299, "c": 12.743}, "sites": [["Ag", "2a", 0, 0, 0], ["Ag", "8h", 0.3192, 0.8192, 0.25], ["Ga", "2c", 0, 0.5, 0.25], ["Br", "8i", 0.2585, 0, 0.6532], ["Br", "8i", 0.2864, 0, 0.0868]], "relaxed_in": "r²SCAN+rVV10", "starting_structure": "a calculated one from the Alexandria database"}, "ground_state": {"method": "r²SCAN+rVV10", "program": "dft", "energy_above_hull_meV_per_atom": 78, "band_gap_eV": 1.94, "magnetic_order": "none"}, "notes_on_the_results": {"notes": ["The gap with spin–orbit coupling is HSE06's, less the 0.03 eV that the coupling takes from the gap in r²SCAN on this structure."]}, "run_times": {"this_property": ["HSE06 single point with band energies (14 atoms, 3×3×3 k-mesh, bands at 4 k-points): 24 s on 16 vCPUs (AMD EPYC).", "r²SCAN single point, 2 runs (14 atoms): 10 s (3×3×3 k-mesh) and 34 s (5×5×5 k-mesh) on 4 vCPUs (Intel Xeon).", "r²SCAN single point with band energies (14 atoms, 3×3×3 k-mesh, bands at 37 k-points): 6 s on 16 vCPUs (AMD EPYC).", "r²SCAN single point with band energies (14 atoms, 3×3×3 k-mesh, bands at 13 k-points): 24 s on 4 vCPUs (Intel Xeon).", "r²SCAN+SOC single point with band energies (14 atoms, 3×3×3 k-mesh, with a search for the band edges over many further k-points): 27 s on 16 vCPUs (AMD EPYC).", "Together these used 20 vCPU-minutes.", "Of these, the runs added for a study of the band edges with spin–orbit coupling (methods run: r²SCAN, r²SCAN+SOC) used 13 vCPU-minutes.", "A calculation may also rest on runs that weren't added for it."]}}